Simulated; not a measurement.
{"formula": "NaAgNpCl6", "space_group": "P-31c", "property": "electric field gradients and quadrupole couplings", "method": {"name": "r²SCAN+U (U = 1 eV on Np)", "program": "dft", "known_error": "In our tests on 74 crystals, none a known magnet or with a U, 83 quadrupole couplings lay typically 10% from the measured ones, but small ones can be far off, and in four salts with nearly degenerate d orbitals Fe's Mössbauer splittings were mostly 1.6 to 3 times too large."}, "notes": ["The gradients are for atoms at rest. Vzz is the tensor's principal value of largest size. A coupling is the size of eQVzz/h, for the isotope's tabulated quadrupole moment Q (Stone, IAEA, INDC(NDS)-0833, 2021).", "Spin–orbit coupling is left out, which can move the gradients at and beside Np. In our tests it moved some heavy elements' by next to nothing, and Bi's in Bi₂Se₃ by over half.", "The gradients are those of the magnetic state, whose order, uneven filling of the orbitals or slight distortion can give a site a gradient or an asymmetry that the structure's symmetry forbids. Where it makes a site's atoms differ, the largest is given. An NQR line leaves out the hyperfine field of that order, which would split it.", "The remaining notes are on the crystal's structure and ground state.", "The ground state's moments on neptunium are the spins alone, without the orbital moments that spin–orbit coupling brings. The real moments on neptunium, and their order, may be quite different, or they may vanish.", "With spin–orbit coupling a gap in r²SCAN+U is usually too narrow, so it needn't be nearer the real one than the gap without.", "r²SCAN+U can choose the wrong magnetic order, or give one to a crystal that really has none."], "caution": "The crystal's structure or ground state is in some doubt; see the notes after the results.", "values": {"sites": {"Na": {"Vzz_1e21_V_per_m2": 0.112, "asymmetry": 0.0, "isotope": "23Na", "quadrupole_coupling_size_MHz": 0.282, "highest_NQR_line_MHz": 0.141}, "Ag": {"Vzz_1e21_V_per_m2": 0.24, "asymmetry": 0.0}, "Np": {"Vzz_1e21_V_per_m2": null}, "Cl": {"Vzz_1e21_V_per_m2": 6.62, "asymmetry": 0.72, "Vzz_axis": "at 22° to its shortest bond (to Np)", "isotope": "35Cl", "quadrupole_coupling_size_MHz": 13.1, "highest_NQR_line_MHz": 7.08}}}, "structure": {"cell": {"a": 6.837, "c": 11.953}, "sites": [["Na", "2c", "1/3", "2/3", 0.25], ["Ag", "2b", 0, 0, 0], ["Np", "2d", "2/3", "1/3", 0.25], ["Cl", "12i", 0.0183, 0.3494, 0.6257]], "relaxed_in": "r²SCAN+U (U = 1 eV on Np)", "starting_structure": "a calculated one from the Alexandria database"}, "ground_state": {"method": "r²SCAN+U", "program": "dft", "energy_above_hull_meV_per_atom": 5, "magnetic_order": "ferromagnetic", "kind_of_order_is_decided_in_this_method": false}, "notes_on_the_results": {"notes": ["In 10²¹ V/m², Vzz comes out as +3.12 (asymmetry 0.00) at Np. That isn't given as a value, since the f shell may be partly filled, and this calculation can't be relied on for which of its orbitals are filled.", "By Löwdin's projections, Cl's p orbital along the axis of Vzz holds 1.74 electrons, and the two across it 1.86 each on average. These counts move charge from anions to cations, so they compare only between sites with like neighbours, and to about 0.03 electron. In our tests an imbalance of under 0.2 electron followed the gradient poorly.", "The remaining notes are on the crystal's structure and ground state.", "The magnetic order is undecided, since the lowest states are too close to rank with confidence.", "The electrons with a U may settle in several states, and this is the lowest that a search found in this cell."]}, "run_times": {"this_property": ["r²SCAN+U single point with electric field gradients (18 atoms, 96 k-points, spin-polarised): 37 s on 16 vCPUs (Intel Xeon).", "r²SCAN+U single point (18 atoms, 96 k-points, spin-polarised): 52 s on 16 vCPUs (Intel Xeon).", "Together these used 24 vCPU-minutes."]}}